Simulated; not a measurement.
{"formula": "RbAcSn2Cl8", "space_group": "P-1", "property": "Mössbauer parameters", "of": {"nucleus": "119Sn"}, "method": {"name": "r²SCAN+rVV10", "program": "dft", "known_error": "In our tests its isomer shifts missed 27 measured ones by 0.12 mm/s on average, and its splittings were typically a quarter off, and too large for tin(II)."}, "notes": ["The parameters are for atoms at rest. Velocities are for the γ ray of 23.87 keV. The splitting has the sign of eQVzz, for the excited level's tabulated quadrupole moment Q of −132 mb (Stone, IAEA, INDC(NDS)-0833, 2021).", "The isomer shift is against CaSnO₃ or SnO₂, from the density at the nucleus by a straight line that is fitted to the measured shifts of 27 sites. How well it ranks similar crystals hasn't been tested.", "Spin–orbit coupling is left out, which can move the gradients at and beside Sn. In our tests it moved some heavy elements' by next to nothing, and Bi's in Bi₂Se₃ by over half.", "The remaining notes are on the crystal's structure and ground state.", "The gap of a halide in r²SCAN+rVV10 is typically 25 to 35% too narrow, by our tests."], "caution": "The crystal's structure or ground state is in some doubt; see the notes after the results.", "structure": {"cell": {"a": 6.085, "b": 7.418, "c": 9.476, "alpha": 60.02, "beta": 66.51, "gamma": 83.22}, "sites": [["Rb", "1a", 0, 0, 0], ["Ac", "1b", 0, 0, 0.5], ["Sn", "2i", 0.5399, 0.5456, 0.2275], ["Cl", "2i", 0.3267, 0.9283, 0.2197], ["Cl", "2i", 0.2418, 0.3471, 0.5456], ["Cl", "2i", 0.3015, 0.8272, 0.7107], ["Cl", "2i", 0.202, 0.4465, 0.1732]], "relaxed_in": "r²SCAN+rVV10", "starting_structure": "a calculated one from the Alexandria database"}, "values": {"sites": {"Sn": {"isomer_shift_mm_per_s": 3.69, "quadrupole_splitting_mm_per_s": 1.39, "Vzz_1e21_V_per_m2": -16.7, "asymmetry": 0.02, "Vzz_axis": "at 34° to its shortest bond (to Cl)"}}}, "ground_state": {"method": "r²SCAN+rVV10", "program": "dft", "energy_above_hull_meV_per_atom": 78, "magnetic_order": "none"}, "notes_on_the_results": {"notes": ["By Löwdin's projections, Sn's valence shell holds 1.84 s and 1.46 p electrons, of which the p orbital along the axis of Vzz holds 0.60 electrons, and the two across it 0.43 each on average. These counts move charge from anions to cations, so they compare only between sites with like neighbours, and to about 0.03 electron. In our tests an imbalance of under 0.2 electron followed the gradient poorly. In a few test crystals an s electron was worth about +3.6 mm/s of shift, and a p electron −0.4.", "The remaining notes are on the crystal's structure and ground state.", "The crystal's relaxation moved far from the starting structure."]}, "run_times": {"this_property": ["r²SCAN+rVV10 single point with electric field gradients (12 atoms, 120 k-points): 12 s on 16 vCPUs (AMD EPYC).", "r²SCAN+rVV10 single point (12 atoms, 120 k-points): 16 s on 16 vCPUs (AMD EPYC).", "Together these used 7.5 vCPU-minutes."]}}